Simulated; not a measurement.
{"formula": "Co2TiGa", "space_group": "P4/mmm", "property": "Bader charges", "method": {"name": "r²SCAN, with Bader's analysis of the density", "program": "our DFT code", "known_error": "In our tests on over 100 crystals, our DFT code's and VASP's mean charges of an element differed by 0.01 e in the median, and by about 0.3 e at most, in perchlorates, where our DFT code's match a calculation with all the electrons."}, "notes": ["A Bader charge is not an oxidation state: in a salt it's usually smaller, and in an alloy it also counts how the atoms share the space.", "Our own script averages the atoms' charges, and gives any maximum of the density on a bond between two like atoms of a non-metal or metalloid to those atoms.", "Electrons between the atoms, as in an electride, count as an atom's unless the density has a maximum there.", "The remaining notes are on the crystal's structure and ground state.", "r²SCAN puts the magnetic metals Cr, Fe and Co too low in energy beside many of their compounds, so one that has been made can seem unstable, most of all where that element is among its competing phases.", "r²SCAN can give a metal moments that are too large, or that the real one lacks, and can choose the wrong order."], "values": {"mean_charges_e": {"Co": -0.71, "Ti": 1.36, "Ga": 0.06}, "mean_basin_volumes_Å3": {"Co": 13.6, "Ti": 9.2, "Ga": 12.7}}, "structure": {"cell": {"a": 4.069, "c": 2.969}, "sites": [["Co", "2e", 0, 0.5, 0.5], ["Ti", "1a", 0, 0, 0], ["Ga", "1c", 0.5, 0.5, 0]], "relaxed_in": "r²SCAN", "starting_structure": "a calculated one from the Open Quantum Materials Database"}, "ground_state": {"method": "r²SCAN", "program": "our DFT code", "energy_above_hull_meV_per_atom": 127, "magnetic_order": "ferromagnetic"}, "notes_on_the_results": {"notes": ["The remaining notes are on the crystal's structure and ground state.", "The crystal lies 127 meV per atom above another structure of this formula, a measured one (COD 1525031) in space group Fm-3m."]}, "run_times": {"this_property": ["Our DFT code, r²SCAN single point with Bader charges (4 atoms, 4,096 k-points, spin-polarised): 3.0 min on 4 vCPUs (Intel Xeon)."]}}